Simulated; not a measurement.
{"formula": "FePS3", "space_group": "C2/m", "property": "relaxed structure and ground state", "method": {"name": "vdW-DF-cx", "program": "VASP 6.6.1", "in_general": "The crystal is relaxed with density functional theory in VASP, a plane-wave PAW code, using vdW-DF-cx, a nonlocal van der Waals functional, with spin. DFT starts from a learned potential's guess (PET-MAD or PET-OMat) where that lies near the starting structure, and from the starting structure too where the guess goes far. A few collinear magnetic orders are tried wherever a moment survives, and the relaxation keeps the starting symmetry unless such an order lowers it. All this is at 0 K, for perfectly ordered crystals, without zero-point energy, spin–orbit coupling or a Hubbard U. VASP gives the energies, forces and stresses, and our own optimiser moves the atoms and the cell, with the stress corrected for the finite cutoff."}, "structure": {"cell": {"a": 5.737, "b": 9.916, "c": 6.128, "beta": 108.95}, "sites": [["Fe", "4g", 0, 0.1667, 0], ["P", "4i", 0.4334, 0, 0.8139], ["S", "4i", 0.2164, 0, 0.2365], ["S", "8j", 0.2656, 0.3154, 0.2345]], "relaxed_in": "vdW-DF-cx", "starting_structure": "a measured one from the Crystallography Open Database", "before_relaxation": {"space_group": "C2/m", "cell": {"a": 5.934, "b": 10.28, "c": 6.772, "beta": 107.2}, "sites": [["Fe", "4g", 0, 0.1672, 0], ["P", "4i", 0.4429, 0, 0.8292], ["S", "4i", 0.2508, 0, 0.2474], ["S", "8j", 0.2481, 0.3341, 0.2479]]}}, "values": {"volume_Å3_per_atom": 16.49, "density_g_per_cm3": 3.69, "formation_energy_eV_per_atom": -0.319, "band_gap_eV": 0.0, "magnetic_order": "none"}, "measured": ["Measured at an unlisted temperature: a = 5.934 Å, b = 10.280 Å, c = 6.772 Å and β = 107.20° (Klingen et al., Zeitschrift für anorganische und allgemeine Chemie 401, 97, 1973; COD 1527654). The relaxed volume is 16.4% smaller. In the measured cell, the relaxed fractional coordinates put every atom within 0.25 Å of its measured place. One Fe atom's 6 nearest S in the measured crystal lie at a mean of 2.55 Å, and in the relaxed one the same atoms lie at a mean of 2.27 Å. One P atom's 3 nearest S in the measured crystal lie at a mean of 2.03 Å, and in the relaxed one the same atoms lie at a mean of 2.13 Å. Either the calculation or the measurement may be at fault, since published coordinates are often much less sure than the cell."], "notes_on_the_results": {"notes": ["Relaxed FePS₃: space group C2/m, 10 atoms in the primitive cell, 16.49 Å³ per atom, 3.69 g/cm³", "Neighbours: Fe has 6 S (4 at 2.27 and 2 at 2.28 Å) [FeS₆ octahedron, angles 86 to 99°]. P has 3 S at 2.13 Å and 1 P at 2.16 Å. S1 has 1 P at 2.13 Å and 2 Fe at 2.28 Å. S2 has 1 P at 2.13 Å and 2 Fe at 2.27 Å. The shortest Fe–Fe distance is 3.31 Å.", "The strongest bonds, judged by their lengths, form layers, and the shortest contact between those is P–S at 3.35 Å.", "DFT ends in this structure both from the starting structure and from a learned potential's guess.", "Formation energy: −0.319 eV per atom, from ferromagnetic bcc Fe (space group Im-3m), black P (space group Cmce; measured enthalpies usually start from red P or else from white P, which lies higher) and orthorhombic S₈ (space group Fddd).", "Magnetism: no moments.", "This is the lowest state found from 24 collinear starts. With each relaxed and with the full k-points, this state lies 219 meV per Fe below parallel spins.", "Band gap (vdW-DF-cx): none, or under 0.05 eV, as the valence and conduction bands touch or nearly do. They are at most 0.04 eV apart, and the search goes no further. The density of states at the Fermi level, averaged over about 0.1 eV, is 0.12 per eV per atom."]}, "run_times": {"this_calculation": ["VASP, vdW-DF-cx single point, 15 runs (10 atoms, light settings): from 59 s (3×3×3 k-mesh, spin-polarised) to 4.3 min (180 k-points, spin-polarised) on 16 vCPUs, summing to 36 min.", "VASP, vdW-DF-cx single point, 17 runs (20 atoms, spin-polarised, light settings): from 2.6 min (90 k-points) to 4.9 min (80 k-points) on 32 vCPUs, summing to 64 min.", "The learned potential PET-OMat, finite-difference Hessian to precondition DFT's relaxation, 10 runs: from 8 s (10 atoms) to 13 s (20 atoms) on 4 vCPUs (Intel Xeon), summing to 1.8 min.", "VASP, vdW-DF-cx relaxation, 7 runs (10 atoms): from 3.5 min (135 k-points, 3 steps) to 27 min (100 k-points, spin-polarised, 10 steps) on 16 vCPUs, summing to 81 min.", "VASP, vdW-DF-cx relaxation, 3 runs (20 atoms, spin-polarised): from 18 min (147 k-points, 3 steps) to 24 min (64 k-points, 6 steps) on 32 vCPUs, summing to 65 min.", "VASP, vdW-DF-cx single point with band energies (10 atoms, 135 k-points, bands at 1,034 k-points): 8.1 min on 16 vCPUs (AMD EPYC).", "Together these used 103 vCPU-hours."]}}